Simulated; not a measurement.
{"formula": "Na3Sr3GaP4", "space_group": "P6_3mc", "property": "band gap under pressure", "method": {"name": "r²SCAN+rVV10, from cells of slightly less and more volume with the shape and atoms relaxed, at 0 K", "program": "dft", "known_error": "In our tests of r²SCAN on nine mostly stiff crystals without moments, the gap's dE/d ln V was on average 1.0 eV from the measured one and its dE/dP 7 meV per GPa, though a soft crystal's error per GPa can be many times that."}, "caution": "Some of these results are doubtful; see the notes after them.", "values": {"gap_slope_with_pressure_meV_per_GPa": 3.5, "gap_slope_with_log_volume_eV": -0.15, "least_direct_gap_slope_with_log_volume_eV": -0.15, "hydrostatic_bulk_modulus_GPa": 41.9}, "structure": {"cell": {"a": 9.335, "c": 7.356}, "sites": [["Na", "6c", 0.1342, 0.8658, 0], ["Sr", "6c", 0.4775, 0.5225, 0.3311], ["Ga", "2b", "1/3", "2/3", 0.7061], ["P", "2b", "1/3", "2/3", 0.0445], ["P", "6c", 0.1904, 0.8096, 0.6117]], "relaxed_in": "r²SCAN+rVV10", "starting_structure": "a measured one from the Crystallography Open Database"}, "ground_state": {"method": "r²SCAN+rVV10", "program": "dft", "energy_above_hull_meV_per_atom": 0, "band_gap_eV": 1.01, "magnetic_order": "none"}, "notes_on_the_results": {"notes": ["With 2% less and more volume (steps of 0.02 in ln V), and the shape and atoms relaxed, the pressure changes by +0.87 and −0.80 GPa, which is a bulk modulus of 41.9 GPa. Each 1% of volume changes a by 0.34% and c by 0.31%.", "The r²SCAN+rVV10 gap changes by +3 meV when squeezed and by −3 meV when stretched, so dE/d ln V is −0.15 eV and dE/dP is 3.5 meV per GPa.", "The gap stays direct, so the least direct gap has nearly the same slope.", "A slope of under 1 eV in the volume is within the method's error, so even its sign is unsure.", "The remaining notes are on the crystal's structure and ground state.", "At its size, the gap in r²SCAN+rVV10 is typically 20 to 40% too narrow, by our tests, and can be under half the real one."]}, "run_times": {"this_property": ["r²SCAN+rVV10 relaxation in a fixed cell, 5 runs (22 atoms, 80 k-points): from 16 s (1 step) to 30 s (4 steps) on 16 vCPUs (AMD EPYC), summing to 1.9 min.", "r²SCAN+rVV10 single point with band energies, 3 runs (22 atoms, bands at 18 k-points): from 13 s to 14 s (both of those: 3×3×3 k-mesh) on 16 vCPUs (AMD EPYC), summing to 41 s.", "Together these used 41 vCPU-minutes."]}}